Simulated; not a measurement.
{"step": "AlH(CH3)2* + ScBr3* → AlH(CH3)2Br* + ScBr2*", "face": "Al₃Sc(111)", "about": "Part of a network of reactions for the thermal atomic layer deposition of Al3Sc on itself. The slab was cut from the crystal at rev-vdW-DF2's lattice (a = 4.094 Å), and is 7.3 Å thick, with its lowest 50% of atoms held and Al and Sc outermost. In rev-vdW-DF2 it had the lowest surface energy of 9 endings of 5 low-index faces that aren't polar, each in its smallest cell, at chemical potentials midway between those of the film's equilibria with its two neighbouring solids. In rev-vdW-DF2's tests of this slab with Cl, CO and an adatom, a finer k-mesh than the energies' moved an energy of adsorption by up to 0.03 eV (2.3%), a wider cell (where the site was the same) by 0.04 eV (2.8%), and more held layers by 0.11 eV (7.6%), where the percentages are of those energies' mean size.", "method": "Plane-wave PAW DFT in our DFT code. rev-vdW-DF2 made the structures and vibrations, from starts that learned potentials proposed, and r²SCAN+rVV10, optB88-vdW and RPBE are single points on those structures. optB88-vdW is close kin to rev-vdW-DF2, so their agreement shows little, and RPBE has no dispersion, so it binds large fragments too weakly. A star marks what is adsorbed. Each fragment is alone in its cell on a clean face, where a film that grows is crowded and rough. Energies are electronic, with no zero-point energy unless they say so. The slab is Al48Sc16, with its lowest 32 atoms held, in a cell of 1.16 nm² by 25 Å, with a dipole correction. Its k-mesh is 2×2 shifted for structures and 3×3 shifted for energies, which are extrapolated from a Gaussian smearing of 0.2 eV. Each energy had a search for lower electronic states. rev-vdW-DF2's also tested for a magnet, and the other methods have spin only where it found one. Wavenumbers are with the slab held still, so by the reduced mass the stretch of a bond to one of its atoms is too low, by up to about half where that atom is much the lighter. Reactants and products are each at their lowest found, and apart, from runs that aren't among those timed here. For a metal complex that any cycle doses, a whole silane, H2, O2, O3 and N2O, that is only among the forms in which it lands from the gas. Atoms count as bonded within 1.22 times the sum of their covalent radii plus 0.1 Å, and hollows of different stacking aren't told apart.", "search": "The learned potential PET-MAD began 36 scans and 80 guesses with the bonds half made, and refined the lowest, which it also tried at 24 other places. Another learned potential climbed from 32 copies of the lowest tops. DFT tried 2 of the lowest paths, and a lower one may exist. Moves between sites and conformers are taken to be faster than the step. One calculator jumped between all these structures, which is the likely cause of any warning on its trajectory's energy.", "known_errors": ["Against 15 barriers of small molecules on Ru, Rh, Ir and NiAl, derived from measurements (three are those of functionals that match molecular beams, one of them RPBE), the mean absolute error was 0.41 eV (46% of the mean size) in rev-vdW-DF2, 0.50 (55%) in r²SCAN+rVV10, 0.35 (39%) in optB88-vdW and 0.16 (18%) in RPBE. On average rev-vdW-DF2 put the 7 from the gas 0.56 eV (77%) too low, the 5 splittings on the surface 0.29 eV (31%) too low and the 3 recombinations 0.28 eV (22%) too high. In rev-vdW-DF2, 29 differences between them of over 0.2 eV (0.87 on average) were 58% off, and 86% had the right sign. So rev-vdW-DF2 missed our pass mark (0.2 eV and 25%, with differences under 50% off and 85% right in sign). RPBE met it. Trends between faces are barely tested. No measured case had a halogen, a precursor or a large ligand, or was on Mo or a silicide.", "In all 26 whole reactions that were checked against tabulated enthalpies (of metal halides, carbonyls and RuO₄), all four methods put the way from the gaseous precursor to the film too far uphill, by a mean 1.6 to 1.9 eV a molecule (47% to 57% of the mean size). Their spread doesn't show this error, and how it's shared among the steps is unknown.", "A random 162 steps were searched again on PET-MAD alone, about three times as hard and from another seed. In rev-vdW-DF2 its top was over 0.1 eV lower (about 14% of a typical barrier) in 24, and that much higher in 11. Only 10 of the lower ones were converged saddles that lead to the products, and those were at most 0.5 eV lower.", "As a test of the program alone, VASP made r²SCAN+rVV10 single points on the same structures for 1099 steps of smaller fragments without spin. Its barriers differed from our DFT code's by a mean 0.004 eV (0.6% of their mean size), and by at most 0.03."], "outcome": "The top is a saddle that was converged on DFT's forces, with a negative curvature along its mode. DFT relaxations from its two sides gave the structures before and after it. Those could stop at 0.05 eV/Å, so either may be a shelf and no true minimum. It's the highest point of a path of several stages, not all of which DFT followed.", "top_above_the_reactants_eV": {"rev-vdW-DF2": 0.76, "r²SCAN+rVV10": 0.79, "optB88-vdW": 0.69, "RPBE": 0.84, "range": "0.15 eV, 19% of their mean size (0.10 eV without RPBE)"}, "reaction_energy_eV": {"rev-vdW-DF2": 0.85, "r²SCAN+rVV10": 0.92, "optB88-vdW": 0.8, "RPBE": 0.76, "range": "0.16 eV, 19% of their mean size (0.12 eV without RPBE)", "signs": "agree"}, "rates": {"about": "By transition-state theory, at kT/h over the highest in free energy of the top and the two sides, with no tunnelling, diffusion or count of equivalent paths. Where two fragments meet, a constant is per site, and is to be multiplied by both coverages. The adsorbate's atoms vibrate harmonically on a rigid slab, with imaginary modes and those under 50 cm⁻¹ raised to that, which understates the entropy of what is loosely bound.", "°C": [200, 300, 400], "forward": {"rev-vdW-DF2_zero_point_change_to_the_top_eV": 0.02, "rev-vdW-DF2_prefactor_over_the_top_at_300_°C_per_s": "1.1e+12", "log10_rate_constant_per_s": {"rev-vdW-DF2": [3.8, 5.2, 6.2], "r²SCAN+rVV10": [3.2, 4.9, 6.0], "optB88-vdW": [4.4, 5.7, 6.7], "RPBE": [2.8, 4.4, 5.6], "range": [1.6, 1.3, 1.1], "range_without_RPBE": [1.2, 0.8, 0.7]}}, "backward": {"rev-vdW-DF2_zero_point_change_to_the_top_eV": 0.0, "rev-vdW-DF2_prefactor_over_the_top_at_300_°C_per_s": "6.1e+11", "log10_rate_constant_per_s": {"rev-vdW-DF2": [12.8, 12.6, 12.5], "r²SCAN+rVV10": [13.0, 13.0, 12.8], "optB88-vdW": [12.9, 12.7, 12.6], "RPBE": [10.9, 11.0, 11.1], "range": [2.1, 2.0, 1.7], "range_without_RPBE": [0.2, 0.4, 0.3]}}}, "in_rev-vdW-DF2": {"apart": {"AlH(CH3)2*": "Al to 2 Al and 1 Sc; C to 1 Sc; H to 1 Al and 1 Sc", "ScBr3*": "Sc to 3 Al; Br to 1 Sc (×3)", "AlH(CH3)2Br*": "Al to 1 Sc; Br to 1 Sc; H to 1 Al and 1 Sc", "ScBr2*": "Sc to 3 Al and 2 Sc; Br to 1 Sc (×2)"}, "along_the_path": {"before": {"eV_against_the_top_on_the_structures_mesh": -0.41, "parting_Sc11–Br13_Å": 2.76, "forming_Al1–Br13_Å": 2.52, "bonded": "H to 1 Al and 1 Sc; Sc to 3 Al; Br to 1 Sc (×3)"}, "top": {"eV_against_the_top_on_the_structures_mesh": 0.0, "parting_Sc11–Br13_Å": 3.85, "forming_Al1–Br13_Å": 2.42, "bonded": "Al to 1 Sc; H to 1 Al and 1 Sc; Sc to 3 Al and 1 Sc; Br to 1 Sc (×3)"}, "after": {"eV_against_the_top_on_the_structures_mesh": -0.06, "parting_Sc11–Br13_Å": 4.94, "forming_Al1–Br13_Å": 2.41, "bonded": "Al to 1 Sc; H to 1 Al and 1 Sc; Sc to 3 Al and 1 Sc; Br to 1 Sc (×3)"}}, "at_the_top": {"bonds_to_the_slab_Å": {"Al1–Sc(s)": [3.3], "H10–Al(s)": [1.92], "H10–Sc(s)": [2.1], "Sc11–Al(s)": [2.81, 2.85, 2.98], "Sc11–Sc(s)": [3.66], "Br12–Sc(s)": [2.83], "Br13–Sc(s)": [2.89], "Br14–Sc(s)": [2.76]}, "own_bonds_Å": {"Al1–C2": 1.95, "Al1–C6": 1.99, "Al1–H10": 1.77, "Sc11–Br12": 2.6, "Al1–Br13": 2.42, "Sc11–Br14": 2.64}, "bader_charge_e": -0.79, "bader_charges_e": {"Al1": 2.24, "C2": -0.73, "C6": -0.72, "Sc11": 1.46, "Br12": -0.69, "Br13": -0.79, "Br14": -0.68}, "work_function_eV": {"clean": 4.43, "with_it": 4.19}, "d_band_centre_of_the_bonded_atoms_when_clean_eV": 1.95, "largest_move_of_a_slab_atom_Å": 0.3, "wavenumbers_cm-1": "27i 33 38 42 59 72 81 88 91 94 101 103 126 136 162 176 192 216 238 270 283 474 531 573 638 670 685 708 935 1124 1182 1333 1394 1397 1402 1433 2816 2908 2930 2995 3003 3011", "structure_Å": "Al1 0.00 0.00 3.02; C2 -1.05 -1.41 3.87; H3 -2.06 -1.47 3.44; H4 -1.15 -1.23 4.95; H5 -0.58 -2.39 3.73; C6 1.81 0.63 3.53; H7 2.44 0.66 2.62; H8 2.38 -0.02 4.22; H9 1.75 1.61 4.04; H10 0.05 -0.29 1.28; Sc11 2.56 2.95 2.07; Br12 2.27 5.43 2.82; Br13 -1.15 2.11 2.74; Br14 4.96 2.07 2.70; Sc(s) -0.61 1.26 0.03; Al(s) 0.94 -1.25 -0.12; Sc(s) 5.15 1.34 0.05; Al(s) 2.30 1.26 -0.21; Al(s) 0.78 3.77 -0.17; Al(s) 3.83 3.86 -0.27; Sc(s) 2.28 6.21 0.09"}}, "notes": ["In rev-vdW-DF2, r²SCAN+rVV10, optB88-vdW the top lies below the reactants or the products, so the barrier is only the rise to the higher of those."], "run_times": ["a search for a fragment's poses with the learned potential PET-MAD (74 atoms): 1,032 s on 16 vCPUs (AMD EPYC).", "a search for a step's saddles with the learned potential PET-MAD (78 atoms): 3,415 s on 16 vCPUs (AMD EPYC).", "rev-vdW-DF2 search for a saddle and its ends in our DFT code, with the learned potential PET-MAD choosing the steps (78 atoms): 579 s on 16 vCPUs (AMD EPYC).", "rev-vdW-DF2 relaxation of a slab in our DFT code (64 atoms): 17 s on 16 vCPUs (AMD EPYC).", "rev-vdW-DF2 single point on a slab in our DFT code, with a search for lower electronic states, 3 runs (64 to 78 atoms): 14 to 127 s each on 16 vCPUs (AMD EPYC).", "r²SCAN+rVV10 single point on a slab in our DFT code, with a search for lower electronic states, 2 runs (64 to 78 atoms): 59 to 66 s each on 16 vCPUs (AMD EPYC).", "optB88-vdW single point on a slab in our DFT code, with a search for lower electronic states, 2 runs (64 to 78 atoms): 23 to 41 s each on 16 vCPUs (AMD EPYC).", "RPBE single point on a slab in our DFT code, with a search for lower electronic states, 2 runs (64 to 78 atoms): 12 to 21 s each on 16 vCPUs (AMD EPYC).", "searches for saddles and their ends with a learned potential, and not DFT (78 atoms): 36 s on one shared H100.", "rev-vdW-DF2 force constants of an adsorbate by finite differences in our DFT code, 3 runs (78 atoms): 205 to 304 s each on 16 vCPUs (AMD EPYC)."]}